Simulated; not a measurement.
{"formula": "CaPuO2(SeO3)2", "space_group": "P-1", "property": "refractive index and optical absorption", "method": {"name": "r²SCAN by independent particles, moved to HSE06's gap, without excitons, local fields, phonons or spin–orbit coupling", "program": "dft", "known_error": "We have no test on magnets, and in our tests on 54 other crystals with direct gaps over 1.2 eV, it missed the refractive index measured below the gap by 3% on average."}, "notes": ["Spin–orbit coupling, which is left out, splits a partly filled f shell, and may change the gap and this spectrum markedly.", "The onsets share the error of HSE06's gap. We have no test on such magnets, and in our tests on four magnetic dioxides of actinides HSE06 missed the measured gap by 0.3 eV on average.", "Coordinates of k are in the reciprocal axes of the conventional cell.", "The remaining notes are on the crystal's structure and ground state.", "A partly filled 5f shell has several states in r²SCAN, and a calculation can end in one that is up to 0.1 eV per atom above the lowest, with another gap and another ranking of the magnetic orders.", "r²SCAN puts the filled 5f levels of plutonium too high and the empty ones too low, so the real gap may be much wider than r²SCAN's, as it was by 1.5 to 2 eV in our tests of three dioxides.", "r²SCAN can choose the wrong magnetic order, or give one to a crystal that really has none."], "caution": "The crystal's structure or ground state is in some doubt; see the notes after the results.", "values": {"refractive_index_at_long_wavelengths": 1.92, "electronic_permittivity": 3.69, "refractive_index_at_589_nm": 2.0, "refractive_index_at_589_nm_by_polarisation": {"at 22° from c": 1.94, "at 17° from a": 1.99, "at 21° from b": 2.06}, "birefringence_at_long_wavelengths": 0.106, "birefringence_at_589_nm": 0.128, "abbe_number": null, "onset_of_direct_absorption_at_1_per_μm_eV": 2.59, "onset_above_band_gap_eV": 0.09, "onset_of_direct_absorption_at_10_per_μm_eV": 3.79, "direct_absorption_at_589_nm_per_μm": 0, "efficiency_of_an_ideal_solar_cell_0.5_μm_thick_by_direct_absorption_percent": 9.8}, "structure": {"cell": {"a": 5.623, "b": 6.638, "c": 11.047, "alpha": 104.3, "beta": 94.16, "gamma": 110.17}, "sites": [["Ca", "2i", 0.1668, 0.2531, 0.444], ["Pu", "2i", 0.3367, 0.7406, 0.8299], ["Se", "2i", 0.1903, 0.1904, 0.8738], ["Se", "2i", 0.2339, 0.7041, 0.3533], ["O", "2i", 0.0579, 0.5108, 0.6447], ["O", "2i", 0.0679, 0.6546, 0.902], ["O", "2i", 0.1592, 0.9736, 0.7448], ["O", "2i", 0.187, 0.911, 0.459], ["O", "2i", 0.389, 0.4147, 0.836], ["O", "2i", 0.3961, 0.1759, 0.2472], ["O", "2i", 0.3989, 0.1296, 0.967], ["O", "2i", 0.4248, 0.6201, 0.4353]], "relaxed_in": "r²SCAN", "starting_structure": "a guess, made by putting other elements into another crystal's structure, and relaxing or resizing it with learned potentials"}, "ground_state": {"method": "r²SCAN", "program": "dft", "energy_above_hull_meV_per_atom": 12, "magnetic_order": "ferromagnetic", "kind_of_order_is_decided_in_this_method": false}, "notes_on_the_results": {"notes": ["Every transition is moved up by 1.19 eV, which makes the least direct gap 2.57 eV, as in HSE06. The band gap in HSE06 is 2.50 eV, and without phonons nothing is absorbed between the two.", "The transition across r²SCAN's least direct gap, at a point near k = (0.12, 0.21, −0.34), is forbidden or nearly so: its Kane energy 2|p|²/m is under 0.01 eV. No transition at that point up to 3.0 eV higher has a mean Kane energy of 1 eV.", "Some polarisation reaches 1 per μm at 2.57 eV, and at 2.96 eV all of them do, a spread of 0.39 eV. The first polarisation lies at 58° from b and the last at 34° from a, 87° apart.", "Up to 10 eV, the mean ε₂, smoothed by 0.1 eV, has peaks of 1.5 at 4.0 eV, 1.4 at 4.9 eV, 3.6 at 7.2 eV and 3.4 at 8.2 eV.", "The mean index rises by 0.1224 from 656 to 486 nm, for an Abbe number of 8.2, which doesn't count, since the crystal absorbs at or near those wavelengths.", "Sunlight (AM1.5G) offers 6.2 mA/cm² above the band gap of 2.50 eV, of which a film 500 nm thick on a mirror, with no reflection at its front, absorbs 4.9 by direct transitions. With only the radiative loss of a perfect absorber with that gap, a film's efficiency would be 9.8%.", "In a magnet one shift for all transitions is crude, and those within an ion's own shell, which colour many such crystals, are missing. Local fields, which are strong in a molecule or a molecular ion, would lower the index most along its bonds, and can halve the birefringence. With Pu, spin–orbit coupling could lower the edge by anything from almost nothing to about 1.2 eV, and no value from this spectrum is corrected for that. If p, d or f levels of Pu form a band edge, spin–orbit coupling mixes them, which can brighten a weak or forbidden transition, though not one that parity forbids, and can shrink the spread between polarisations. r²SCAN misplaces the f levels of Pu, so the transitions from or to them are unreliable.", "The remaining notes are on the crystal's structure and ground state.", "The ground state's moments on plutonium are the spins alone, without the orbital moments that spin–orbit coupling brings. The real moments on plutonium, and their order, may be quite different, or they may vanish.", "The magnetic order is undecided, since the lowest states are too close to rank with confidence."]}, "run_times": {"this_property": ["HSE06 single point with band energies, 2 runs (24 atoms, 24 k-points, bands at 5 k-points, spin-polarised): 16 to 19 min each on 16 vCPUs (Intel Xeon).", "PBEsol+U single point, 2 runs (24 atoms, 8 k-points, spin-polarised): 41 to 58 s each on 4 vCPUs (Intel Xeon).", "PBEsol+U search for the lowest filling of the orbitals (24 atoms, 8 k-points, spin-polarised, light settings): 2.1 min on 4 vCPUs (Intel Xeon).", "r²SCAN single point with independent-particle optics, 2 runs (24 atoms, 120 k-points, spin-polarised): 3.9 min (1 k-point for the optics, 66 empty bands) and 21 min (111 empty bands, k·p interpolation between the k-points) on 16 vCPUs (Intel Xeon).", "Together these used 16 vCPU-hours."]}}